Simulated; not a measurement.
{"series": "A metal's adatom takes a ligand from the terrace and desorbs (the metal and its face: Ru on Ru(10-10); the element that it takes: Cl; the atoms of that element that it already has: 1; the atoms of that element on the cell's terrace: 4)", "what_changes": "its other ligands, which are O atoms", "about": "These values are gathered from the members' own records, and the series may have further members that aren't given here. A pair of members is compared in the methods that have both. The methods disagree on it if two put it in opposite orders, each by more than any stated margin, and it's otherwise too close to tell if one is within that margin. Signs are counted likewise. A percentage is null where the mean size is within the margin. Agreement between methods doesn't show that they're right.", "quantities": [{"quantity": "the barrier to the ligand's uptake, from the lowest earlier minimum, in eV", "methods_and_checks": [{"for": ["0"], "about": "Plane-wave PAW DFT on slabs in the DFT code, with no zero-point terms. A learned potential proposed the structures, r²SCAN+rVV10 converged them, and any other method is a single point on those. This sort of step hasn't been checked against measurements. In a related check of 14 measured bonds of H, O, Cl and I atoms to metals, r²SCAN+rVV10 overbound by a mean 12% (28% in the four with a halogen), where RPBE erred by 5%. The methods' agreement is therefore also counted without them. Each member's path starts from just one arrangement. So a difference of several tenths of an eV, or as much as a barrier itself, may only reflect the side from which the ligand comes, or a missed path."}, {"for": ["1", "2"], "about": "Plane-wave PAW DFT on slabs in the DFT code, with no zero-point terms. A learned potential proposed the structures, r²SCAN+rVV10 converged them, and any other method is a single point on those. This sort of step hasn't been checked against measurements. In a related check of 14 measured bonds of H, O, Cl and I atoms to metals, r²SCAN+rVV10 overbound by a mean 12% (28% in the four with a halogen), where RPBE erred by 5%. RPBE has no dispersion term, so can put a state that dispersion binds, as it does a large adsorbed molecule, far too high. The methods' agreement is therefore also counted without it. Each member's path starts from just one arrangement. So a difference of several tenths of an eV, or as much as a barrier itself, may only reflect the side from which the ligand comes, or a missed path."}], "members": [{"member": "0", "note": "No saddle was found, and the barrier is unknown."}, {"member": "1", "note": "Its own record lists a doubt.", "r²SCAN+rVV10": 0.25, "rev-vdW-DF2": 0.2, "RPBE": 0.03}, {"member": "2", "note": "Its own record lists a doubt. The barrier's saddle is that of the approach across the terrace, with the new bond's atoms still 3.4 Å apart. ", "r²SCAN+rVV10": 0.23, "rev-vdW-DF2": 0.23, "RPBE": 0.2}], "agreement": {"margin": 0.03, "all methods but RPBE": {"on_each_member's_sign": {"agree": 2, "disagree": 0}, "on_each_pair's_order": {"agree": 0, "disagree": 0, "too_close_to_tell": 1}}, "all methods": {"on_each_member's_sign": {"agree": 1, "disagree": 0, "too_close_to_tell": 1}, "on_each_pair's_order": {"agree": 0, "disagree": 0, "too_close_to_tell": 1}}, "rev-vdW-DF2 against r²SCAN+rVV10": {"on_each_member's_sign": {"agree": 2, "disagree": 0}, "on_each_pair's_order": {"agree": 0, "disagree": 0, "too_close_to_tell": 1}, "mean_difference": -0.025, "mean_absolute_difference_as_percent_of_the_mean_size": 10.4, "mean_absolute_difference_in_changes_between_members_as_percent_of_their_mean_size": null}, "RPBE against r²SCAN+rVV10": {"on_each_member's_sign": {"agree": 1, "disagree": 0, "too_close_to_tell": 1}, "on_each_pair's_order": {"agree": 0, "disagree": 0, "too_close_to_tell": 1}, "mean_difference": -0.125, "mean_absolute_difference_as_percent_of_the_mean_size": 52.1, "mean_absolute_difference_in_changes_between_members_as_percent_of_their_mean_size": null}}}, {"quantity": "the reaction energy of the ligand's uptake, to the lowest adsorbed product found, in eV", "methods_and_checks": [{"for": ["0"], "about": "Plane-wave PAW DFT on slabs in the DFT code, with no zero-point terms. A learned potential proposed the structures, r²SCAN+rVV10 converged them, and any other method is a single point on those. This sort of step hasn't been checked against measurements. In a related check of 14 measured bonds of H, O, Cl and I atoms to metals, r²SCAN+rVV10 overbound by a mean 12% (28% in the four with a halogen), where RPBE erred by 5%. The methods' agreement is therefore also counted without them."}, {"for": ["1", "2"], "about": "Plane-wave PAW DFT on slabs in the DFT code, with no zero-point terms. A learned potential proposed the structures, r²SCAN+rVV10 converged them, and any other method is a single point on those. This sort of step hasn't been checked against measurements. In a related check of 14 measured bonds of H, O, Cl and I atoms to metals, r²SCAN+rVV10 overbound by a mean 12% (28% in the four with a halogen), where RPBE erred by 5%. RPBE has no dispersion term, so can put a state that dispersion binds, as it does a large adsorbed molecule, far too high. The methods' agreement is therefore also counted without it."}], "members": [{"member": "0", "note": "Its own record lists a doubt.", "r²SCAN+rVV10": -0.37, "rev-vdW-DF2": -0.18, "RPBE": 0.0}, {"member": "1", "note": "Its own record lists a doubt.", "r²SCAN+rVV10": 0.15, "rev-vdW-DF2": 0.12, "RPBE": 0.02}, {"member": "2", "note": "Its own record lists a doubt.", "r²SCAN+rVV10": 0.11, "rev-vdW-DF2": 0.1, "RPBE": 0.12}], "agreement": {"margin": 0.03, "rev-vdW-DF2 against r²SCAN+rVV10": {"on_each_member's_sign": {"agree": 3, "disagree": 0}, "on_each_pair's_order": {"agree": 2, "disagree": 0, "too_close_to_tell": 1}, "mean_difference": 0.05, "mean_absolute_difference_as_percent_of_the_mean_size": 36.5, "mean_absolute_difference_in_changes_between_members_as_percent_of_their_mean_size": 42.3}, "RPBE against r²SCAN+rVV10": {"on_each_member's_sign": {"agree": 1, "disagree": 0, "too_close_to_tell": 2}, "on_each_pair's_order": {"agree": 1, "disagree": 1, "too_close_to_tell": 1}, "mean_difference": 0.0833, "mean_absolute_difference_as_percent_of_the_mean_size": 81.0, "mean_absolute_difference_in_changes_between_members_as_percent_of_their_mean_size": 96.2}}}, {"quantity": "the desorption energy of the lowest adsorbed product found, in eV", "methods_and_checks": [{"for": ["0"], "about": "Plane-wave PAW DFT on slabs in the DFT code, with no zero-point terms. A learned potential proposed the structures, r²SCAN+rVV10 converged them, and any other method is a single point on those. This sort of step hasn't been checked against measurements. In a related check of 14 measured bonds of H, O, Cl and I atoms to metals, r²SCAN+rVV10 overbound by a mean 12% (28% in the four with a halogen), where RPBE erred by 5%. The methods' agreement is therefore also counted without them."}, {"for": ["1", "2"], "about": "Plane-wave PAW DFT on slabs in the DFT code, with no zero-point terms. A learned potential proposed the structures, r²SCAN+rVV10 converged them, and any other method is a single point on those. This sort of step hasn't been checked against measurements. In a related check of 14 measured bonds of H, O, Cl and I atoms to metals, r²SCAN+rVV10 overbound by a mean 12% (28% in the four with a halogen), where RPBE erred by 5%. RPBE has no dispersion term, so can put a state that dispersion binds, as it does a large adsorbed molecule, far too high. The methods' agreement is therefore also counted without it."}], "members": [{"member": "0", "note": "Its own record lists a doubt.", "r²SCAN+rVV10": 5.61, "rev-vdW-DF2": 5.76, "RPBE": 3.73}, {"member": "1", "note": "Its own record lists a doubt.", "r²SCAN+rVV10": 6.25, "rev-vdW-DF2": 5.83, "RPBE": 3.51}, {"member": "2", "note": "Its own record lists a doubt.", "r²SCAN+rVV10": 7.09, "rev-vdW-DF2": 6.38, "RPBE": 3.76}], "agreement": {"margin": 0.03, "all methods but RPBE": {"on_each_member's_sign": {"agree": 3, "disagree": 0}, "on_each_pair's_order": {"agree": 3, "disagree": 0}}, "all methods": {"on_each_member's_sign": {"agree": 3, "disagree": 0}, "on_each_pair's_order": {"agree": 1, "disagree": 1, "too_close_to_tell": 1}}, "rev-vdW-DF2 against r²SCAN+rVV10": {"on_each_member's_sign": {"agree": 3, "disagree": 0}, "on_each_pair's_order": {"agree": 3, "disagree": 0}, "mean_difference": -0.327, "mean_absolute_difference_as_percent_of_the_mean_size": 6.8, "mean_absolute_difference_in_changes_between_members_as_percent_of_their_mean_size": 58.1}, "RPBE against r²SCAN+rVV10": {"on_each_member's_sign": {"agree": 3, "disagree": 0}, "on_each_pair's_order": {"agree": 1, "disagree": 1, "too_close_to_tell": 1}, "mean_difference": -2.65, "mean_absolute_difference_as_percent_of_the_mean_size": 42.0, "mean_absolute_difference_in_changes_between_members_as_percent_of_their_mean_size": 98.0}}}, {"quantity": "the reaction energy, to the product in the gas, in eV", "methods_and_checks": [{"for": ["0"], "about": "Plane-wave PAW DFT on slabs in the DFT code, with no zero-point terms. A learned potential proposed the structures, r²SCAN+rVV10 converged them, and any other method is a single point on those. This sort of step hasn't been checked against measurements. In a related check of 14 measured bonds of H, O, Cl and I atoms to metals, r²SCAN+rVV10 overbound by a mean 12% (28% in the four with a halogen), where RPBE erred by 5%. The methods' agreement is therefore also counted without them."}, {"for": ["1", "2"], "about": "Plane-wave PAW DFT on slabs in the DFT code, with no zero-point terms. A learned potential proposed the structures, r²SCAN+rVV10 converged them, and any other method is a single point on those. This sort of step hasn't been checked against measurements. In a related check of 14 measured bonds of H, O, Cl and I atoms to metals, r²SCAN+rVV10 overbound by a mean 12% (28% in the four with a halogen), where RPBE erred by 5%. RPBE has no dispersion term, so can put a state that dispersion binds, as it does a large adsorbed molecule, far too high. The methods' agreement is therefore also counted without it."}], "members": [{"member": "0", "note": "Its own record lists a doubt.", "r²SCAN+rVV10": 5.24, "rev-vdW-DF2": 5.58, "RPBE": 3.73}, {"member": "1", "note": "Its own record lists a doubt.", "r²SCAN+rVV10": 6.4, "rev-vdW-DF2": 5.95, "RPBE": 3.53}, {"member": "2", "note": "Its own record lists a doubt.", "r²SCAN+rVV10": 7.2, "rev-vdW-DF2": 6.48, "RPBE": 3.88}], "agreement": {"margin": 0.03, "all methods but RPBE": {"on_each_member's_sign": {"agree": 3, "disagree": 0}, "on_each_pair's_order": {"agree": 3, "disagree": 0}}, "all methods": {"on_each_member's_sign": {"agree": 3, "disagree": 0}, "on_each_pair's_order": {"agree": 2, "disagree": 1}}, "rev-vdW-DF2 against r²SCAN+rVV10": {"on_each_member's_sign": {"agree": 3, "disagree": 0}, "on_each_pair's_order": {"agree": 3, "disagree": 0}, "mean_difference": -0.277, "mean_absolute_difference_as_percent_of_the_mean_size": 8.0, "mean_absolute_difference_in_changes_between_members_as_percent_of_their_mean_size": 54.1}, "RPBE against r²SCAN+rVV10": {"on_each_member's_sign": {"agree": 3, "disagree": 0}, "on_each_pair's_order": {"agree": 2, "disagree": 1}, "mean_difference": -2.57, "mean_absolute_difference_as_percent_of_the_mean_size": 40.9, "mean_absolute_difference_in_changes_between_members_as_percent_of_their_mean_size": 92.3}}}]}